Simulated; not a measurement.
{"formula": "KZn4(BO3)3", "space_group": "P2/c", "property": "an insulator's gap by self-consistent GW, with excitons in the screening", "method": {"name": "QSGW with the vertex, starting from the crystal as relaxed in r²SCAN", "program": "VASP 6.6.1; our DFT code", "as_run": ["QSGW with the vertex, by VASP on top of our DFT code's G₀W₀, on the structure that r²SCAN relaxed in our DFT code, without spin–orbit coupling or phonons. Starting from HSE06, the levels and orbitals are iterated in both G and the screening, first plainly and then with the attraction between electrons and holes in the screening."], "by_quantity": ["band gap, least direct gap: QSGW with the vertex"], "in_general": "Quasiparticle self-consistent GW, with a vertex that adds the attraction between electrons and holes to its screening, and so removes most of plain QSGW's excess. A like method missed measured gaps by 0.3 eV on average over 101 crystals (Großmann and colleagues, 2025). Spin–orbit coupling and phonons, which both narrow gaps, are left out. Our DFT code calculates the first step and VASP the further cycles. Our own scripts extrapolate the first step in plane waves and k-points, add the cycles' change, corrected for their coarse mesh, and interpolate onto denser bands.", "caveats": ["The vertex's step is from 4 k-points, with 118 filled bands and 21 empty ones. The numerical error is about ±0.39 eV, its largest part from the vertex's bands and cycles."]}, "notes": ["QSGW with the vertex, by VASP on top of our DFT code's G₀W₀, on the structure that r²SCAN relaxed in our DFT code, without spin–orbit coupling or phonons. Starting from HSE06, the levels and orbitals are iterated in both G and the screening, first plainly and then with the attraction between electrons and holes in the screening.", "The attraction between electrons and holes makes the electrons screen more strongly, and that is what narrows the gap."], "structure": {"cell": {"a": 6.891, "b": 4.99, "c": 12.508, "beta": 92.81}, "sites": [["K", "2e", 0, 0.2012, 0.25], ["Zn", "4g", 0.208, 0.337, 0.5601], ["Zn", "4g", 0.4881, 0.1515, 0.1231], ["B", "2f", 0.5, 0.6557, 0.25], ["B", "4g", 0.1868, 0.1507, 0.9502], ["O", "2f", 0.5, 0.3793, 0.25], ["O", "4g", 0.039, 0.2497, 0.8882], ["O", "4g", 0.2576, 0.1091, 0.4337], ["O", "4g", 0.2742, 0.2943, 0.0347], ["O", "4g", 0.4072, 0.2066, 0.6674]], "relaxed_in": "r²SCAN", "starting_structure": "a measured one from the Crystallography Open Database"}, "values": {"band_gap_by_QSGW_with_the_vertex_in_eV": 7.3, "least_direct_gap_by_QSGW_with_the_vertex_in_eV": 7.42}, "notes_on_the_results": {"notes": ["Band gap by QSGW with the vertex: 7.30 eV, indirect, from the zone-boundary point k = (0.5, 0.5, 0) to Γ. The least direct gap is 7.42 eV, at Γ. Here k is in the reciprocal axes of the conventional cell.", "Between the two edge states HSE06 gives a gap of 4.75 eV, one step of GW from it gives 6.37, QSGW gives 7.58 and QSGW with the vertex gives 7.30."], "on_the_method": {"uncertainty_of_the_calculation": {"band gap": "0.39 eV"}}}, "run_times": {"this_calculation": ["Our DFT code, G₀W₀@HSE06 quasiparticle energies with their ground state (34 atoms, 8 k-points, 1,096 bands, 100 eV screening cutoff): 47 s on 16 vCPUs (AMD EPYC).", "Our DFT code, G₀W₀@HSE06 quasiparticle energies with their ground state (34 atoms, 16 k-points, 1,096 bands, 100 eV screening cutoff): 2.5 min on 60 vCPUs (AMD EPYC).", "Our DFT code, G₀W₀@r²SCAN quasiparticle energies with their ground state, 2 runs (34 atoms, 2 k-points): 19 s (1,096 bands, 100 eV screening cutoff) and 35 s (1,202 bands, 105 eV screening cutoff) on 4 vCPUs (AMD EPYC).", "Our DFT code, G₀W₀@r²SCAN quasiparticle energies with their ground state (34 atoms, 2 k-points, 2,220 bands, 165 eV screening cutoff): 29 s on 16 vCPUs (AMD EPYC).", "Our DFT code, G₀W₀@r²SCAN quasiparticle energies with their ground state (34 atoms, 2 k-points, 4,242 bands, 260 eV screening cutoff): 2.8 min on 60 vCPUs (AMD EPYC).", "Our DFT code, r²SCAN single point with band energies (34 atoms, 24 k-points, bands at 6 k-points): 5 s on 16 vCPUs (AMD EPYC).", "Our DFT code, r²SCAN single point with band energies (34 atoms, 24 k-points, bands at 1 k-point): 8 s on 4 vCPUs (AMD EPYC)."]}}